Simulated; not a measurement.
{"formula": "PaP2", "space_group": "P4/nmm", "property": "surface energy and work function", "of": {"face": "(0 0 1)", "termination": "P, with Pa at 0.66 Å beneath it as cut"}, "method": {"name": "r²SCAN on a slab", "program": "dft", "known_error": "In our r²SCAN tests, work functions were 0.2 eV too low on average and up to 0.7 (37 faces of 16 crystals), and five elements' mean surface energies within 21% of measurement; compounds' are untested."}, "notes": ["The slab has no spin, so any moment that Pa would take up at the face is left out.", "The surface stress is rough: in our test on one face of a metal, it went from 0.8 to 1.9 N/m with the mesh and the thickness.", "The cut breaks 13.4 Pa–P (2.84 Å) bonds per nm², for the two new faces together.", "The slab is bare and stoichiometric. A learned potential (PET-OMat) chose its cut and starting positions, from which r²SCAN relaxed it. A reconstruction may have been missed, and no other thickness was tried.", "The values leave out spin–orbit coupling.", "The remaining notes are on the crystal's structure and ground state.", "A real form can lie above another if it is made at high pressure or temperature. DFT can also misrank two forms, as r²SCAN puts rutile above anatase, and hcp Co above bcc.", "Few compounds of Pa have been made, so a missing competing phase is likelier than usual.", "DFT can miss strong correlation in the 5f bands of protactinium, so the real states at the Fermi level may be quite different."], "values": {"surface_energy_J_per_m2": 0.8, "work_function_eV": 4.72, "tensile_surface_stress_averaged_over_directions_N_per_m": 3.1, "outer_atoms_move_out_from_slab_middle_A": {"P": 0.07}}, "structure": {"origin_choice": 2, "cell": {"a": 3.859, "c": 7.883}, "sites": [["Pa", "2c", 0.25, 0.25, 0.278], ["P", "2a", 0.75, 0.25, 0], ["P", "2c", 0.25, 0.25, 0.6385]], "relaxed_in": "r²SCAN", "starting_structure": "a calculated one from the Materials Project", "slab": {"atoms": 12, "thickness_A": 15.8, "surface_cell": {"a": 3.86, "b": 3.86, "gamma": 90.0}}}, "ground_state": {"method": "r²SCAN", "program": "dft", "energy_above_hull_meV_per_atom": 6, "magnetic_order": "none"}, "notes_on_the_results": {"notes": ["The remaining notes are on the crystal's structure and ground state.", "The crystal lies 6 meV per atom above another structure of this formula, one built by analogy with a form of UP₂, in space group I4mm."]}, "run_times": {"this_property": ["The learned potential PET-OMat, first guess at the structure, which DFT may not use (6 atoms): 9 s on 4 vCPUs (AMD EPYC).", "The learned potential PET-OMat, screening and relaxations of candidate slabs, 3 runs (at most 112 atoms): from 68 s (1 face) to 2.4 min (12 faces) on 16 vCPUs (AMD EPYC), summing to 4.7 min.", "r²SCAN relaxation in a fixed cell, 4 runs (cell with vacuum): from 11 s (12 atoms, 100 k-points, 4 steps) to 93 s (48 atoms, 30 k-points, 8 steps) on 16 vCPUs (AMD EPYC), summing to 3.2 min.", "r²SCAN single point, 4 runs: from 18 s (6 atoms, 1,764 k-points) to 47 s (6 atoms, 1,862 k-points) on 4 vCPUs (AMD EPYC), summing to 2.0 min.", "r²SCAN single point, 4 runs: from 24 s (12 atoms, 952 k-points) to 1.7 min (48 atoms, 56 k-points, cell with vacuum) on 16 vCPUs (AMD EPYC), summing to 3.4 min.", "Together these used 3.1 vCPU-hours.", "These runs were for 4 cuts of its faces together."]}}